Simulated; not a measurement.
{"formula": "Ti4NbFe", "space_group": "C2/m", "property": "relaxed structure and formation energy", "method": {"name": "r²SCAN", "program": "dft", "known_error": "On magnetic metals in our tests, it missed measured formation enthalpies by 0.08 eV per atom and volumes by 2% on average. Its competing phases and elements may have used any of our builds. Put on one zero, their energies agreed within 0.13 meV per atom in nine of ten, but about one magnetic run in fifty ended in another state."}, "notes": ["A learned potential took the relaxation's first steps, and DFT finished it. No distortion of lower symmetry was looked for, except any that an order of spins or orbitals brings, so the crystal may be unstable against one.", "The hull is built from a list of measured and predicted phases of these elements, in the same method. Most of those were relaxed by a learned potential and then loosely by DFT, which in a few left the potential's cell as it was.", "In our tests the cohesive energies of 22 transition metals missed by 0.4 eV per atom on average, and a compound carries its elements' errors in proportion.", "The states at the Fermi level are averaged over about 0.1 eV.", "A label such as Ti1 counts that element's sites, in the structure's order.", "The formation energy is relative to ω-Ti (lower in r²SCAN than its usual form), bcc Nb and ferromagnetic bcc Fe.", "Our list of phases has no other structure of this formula, so none was compared.", "r²SCAN puts the magnetic metals Cr, Fe and Co too low in energy beside many of their compounds, so one that has been made can seem unstable, most of all where that element is among its competing phases. In our tests, the formation energies of CoSb, Co₂P, Zr₂Co, HfCo₂, FeGe, FeSi and Cr₃Si lay about 0.1 to 0.2 eV per atom above measured ones, but those of Pt's alloys with Cr or Fe (CrPt₃, FePt, FePt₃ and Fe₃Pt) lay about as far below.", "r²SCAN can give a metal moments that are too large, or that the real one lacks, and can choose the wrong order."], "values": {"formation_energy_eV_per_atom": 0.005, "energy_above_hull_meV_per_atom": 81, "cohesive_energy_eV_per_atom": 4.97, "band_gap_eV": 0.0, "states_at_fermi_level_per_eV_per_atom": 0.96, "unenhanced_sommerfeld_coefficient_mJ_per_K2_per_mol_of_atoms": 2.26, "density_g_per_cm3": 5.94, "volume_Å3_per_atom": 15.85, "magnetic_order": "ferrimagnetic", "kind_of_order_is_decided_in_this_method": true, "net_moment_μB_per_formula_unit": 0.7, "dimensions_of_bonding": 3, "is_polar": false, "nearest_neighbours_Å": {"Ti–Fe": 2.46, "Nb–Fe": 2.77}, "neighbours": {"Ti1": "1 Fe at 2.46 Å, 8 Ti (7 at 2.68 to 2.98 and 1 at 3.45 Å) and 3 Nb (2 at 2.80 and 1 at 3.13 Å) [2 more Fe at 3.32 Å]", "Ti2": "2 Fe at 2.66 Å, 8 Ti at 2.72 to 2.98 Å and 3 Nb (1 at 2.81 and 2 at 3.13 Å)", "Nb": "2 Fe at 2.77 Å and 12 Ti (4 at 2.80, 2 at 2.81 and 6 at 3.13 Å)", "Fe": "6 Ti (2 at 2.46 and 4 at 2.66 Å) and 2 Nb at 2.77 Å"}, "lowest_mixture_of_other_formulas": [{"formula": "Ti", "share_of_atoms": 0.5}, {"formula": "TiFe", "space_group": "Pm-3m", "share_of_atoms": 0.333, "formation_energy_eV_per_atom": -0.228, "structure_is_from": "the Materials Project"}, {"formula": "Nb", "share_of_atoms": 0.167}], "energy_above_that_mixture_meV_per_atom": 81}, "structure": {"cell": {"a": 9.405, "b": 4.426, "c": 5.544, "beta": 124.47}, "sites": [["Ti", "4i", 0.3044, 0, 0.6645], ["Ti", "4i", 0.3487, 0, 0.1945], ["Nb", "2a", 0, 0, 0], ["Fe", "2c", 0, 0, 0.5]], "relaxed_in": "r²SCAN", "before_relaxation": {"source": "a calculated one from the Alexandria database", "space_group": "C2/m", "cell": {"a": 9.412, "b": 4.426, "c": 5.575, "beta": 124.96}, "sites": [["Ti", "4i", 0.3063, 0, 0.6667], ["Ti", "4i", 0.3482, 0, 0.1949], ["Nb", "2a", 0, 0, 0], ["Fe", "2c", 0, 0, 0.5]]}}, "run_times": {"relaxation_and_ground_state": ["The learned potential PET-OMat, first guess at the structure, which DFT may not use (6 atoms): 11 s on 4 vCPUs (AMD EPYC).", "r²SCAN single point, 4 runs (6 atoms): from 13 s (480 k-points, light settings) to 34 s (480 k-points, spin-polarised, light settings) on 4 vCPUs (AMD EPYC), summing to 84 s.", "r²SCAN single point, 17 runs (spin-polarised): from 9 s (6 atoms, 576 k-points, light settings) to 96 s (24 atoms, 288 k-points) on 16 vCPUs (AMD EPYC), summing to 8.0 min.", "r²SCAN relaxation, 6 runs (spin-polarised): from 14 s (6 atoms, 420 k-points, 7 steps) to 90 s (24 atoms, 108 k-points, 6 steps) on 16 vCPUs (AMD EPYC), summing to 4.3 min.", "r²SCAN single point (6 atoms, 420 k-points, spin-polarised, light settings): 71 s on 4 vCPUs (AMD EPYC).", "r²SCAN single point, 2 runs (6 atoms, 480 k-points, spin-polarised, light settings): 20 to 29 s each on 16 vCPUs (AMD EPYC).", "r²SCAN single point with band energies (6 atoms, 972 k-points, bands at 636 k-points, spin-polarised): 32 s on 16 vCPUs (AMD EPYC).", "Together these used 3.8 vCPU-hours."]}}